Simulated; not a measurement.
{"formula": "Fe5CoGe6", "space_group": "P2/m", "property": "orbital make-up of the electronic states", "method": {"name": "r²SCAN, with Löwdin's projections of the states", "program": "our DFT code", "known_error": "In our tests on 61 crystals, our DFT code and VASP agreed within 0.05 eV on a centre and 1 point on a share nine times in ten, but another choice of orbitals often changes a share by 10 to 60% of itself, and typically moves a centre by 0.1 eV, or by 0.3 for an early metal's d and 0.7 for a metal's p."}, "notes": ["Our DFT code projects the states on free atoms' orbitals, made orthogonal by Löwdin's method, and our own script averages over energy, so counts and shares are approximate.", "A shell's centre is the mean energy of the middle 80% of its filled states, over all its element's atoms, and its marks are the means around their 10% and 90% points. Its count includes its share of the bonds, so a formally empty shell has one too.", "Energies are from the Fermi level, and states are counted down to −12 eV, or −17 for Ge 4s and Ge 4p. A shell may have gaps between its marks, so its centre is a mean and needn't be a level. Weight in a distant band can pull a mark far out, and the centre too.", "Densities of states are of both spins, and are converged to about 5%, except beside narrow peaks and in dips. Those at the Fermi level are averaged over about 0.1 eV, so beside a steep edge they take in its tail.", "The rest of the states lies in shells that aren't named, such as most elements' outer s, or in no orbital, as between the atoms. Most metals' empty p shells aren't projected on, so their neighbours' counts and shares take in part of that weight.", "The remaining notes are on the crystal's structure and ground state.", "r²SCAN puts the magnetic metals Cr, Fe and Co too low in energy beside many of their compounds, so one that has been made can seem unstable, most of all where that element is among its competing phases.", "r²SCAN can give a metal moments that are too large, or that the real one lacks, and can choose the wrong order."], "structure": {"cell": {"a": 5.025, "b": 4.044, "c": 8.543, "beta": 90.81}, "sites": [["Fe", "1a", 0, 0, 0], ["Fe", "1c", 0, 0, 0.5], ["Fe", "1d", 0.5, 0, 0], ["Fe", "2m", 0.2358, 0, 0.7513], ["Co", "1g", 0.5, 0, 0.5], ["Ge", "2m", 0.2597, 0, 0.2565], ["Ge", "2n", 0.2494, 0.5, 0.9143], ["Ge", "2n", 0.2529, 0.5, 0.5795]], "relaxed_in": "r²SCAN", "starting_structure": "a calculated one, made by putting other elements into a structure from the Materials Project or the Crystallography Open Database and relaxing it with the learned potential PET-OMat"}, "values": {"filled_shells": {"Fe 3d": {"electrons_per_atom": 6.9, "centre_eV": -2.92, "lower_mark_eV": -5.1, "upper_mark_eV": -1.0}, "Co 3d": {"electrons_per_atom": 8.0, "centre_eV": -2.33, "lower_mark_eV": -4.5, "upper_mark_eV": -0.8}, "Ge 4s": {"electrons_per_atom": 1.5, "centre_eV": -9.39, "lower_mark_eV": -11.7, "upper_mark_eV": -4.8}, "Ge 4p": {"electrons_per_atom": 2.9, "centre_eV": -4.1, "lower_mark_eV": -8.0, "upper_mark_eV": -1.4}}, "states_at_the_fermi_level_per_eV_per_atom": 0.46, "mean_states_per_eV_per_atom_in_ranges_from_the_fermi_level": {"−1.5 to 0 eV": 0.61, "−0.3 to 0 eV": 0.42, "0 to 0.3 eV": 0.49, "0 to 1.5 eV": 0.77}, "shares_at_the_fermi_level_percent": {"Fe 3d": 58, "Ge 4p": 23, "Co 3d": 13, "Ge 4s": 3, "the rest": 4}, "states_at_the_fermi_level_per_eV_per_atom_of_its_element": {"Fe 3d": 0.63, "Co 3d": 0.7, "Ge 4s": 0.027, "Ge 4p": 0.21}}, "ground_state": {"method": "r²SCAN", "program": "our DFT code", "energy_above_hull_meV_per_atom": 77, "magnetic_order": "antiferromagnetic"}, "notes_on_the_results": {"notes": ["Within 1.5 eV of the Fermi level the density of states, per eV and atom and averaged over about 0.1 eV, is highest (1.11) at +1.10 eV. Within 1.5 eV of the Fermi level it is lowest (0.40) at −0.25 eV."]}, "run_times": {"this_property": ["Our DFT code, r²SCAN single point with density of states (24 atoms, 140 k-points, 832-point k-mesh for the density of states, spin-polarised): 7.2 min on 16 vCPUs (AMD EPYC)."]}}